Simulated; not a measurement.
{"formula": "Sr3Mn2Cu2P4", "space_group": "P-3m1", "property": "relaxed structure and formation energy", "method": {"name": "r²SCAN", "program": "dft", "known_error": "On magnetic metals in our tests, it missed measured formation enthalpies by 0.08 eV per atom and volumes by 2% on average. Its competing phases and elements may have used any of our builds. Put on one zero, their energies agreed within 0.13 meV per atom in nine of ten, but about one magnetic run in fifty ended in another state."}, "notes": ["A learned potential took the relaxation's first steps, and DFT finished it. No distortion of lower symmetry was looked for, except any that an order of spins or orbitals brings, so the crystal may be unstable against one.", "The hull is built from a list of measured and predicted phases of these elements, in the same method. Most of those were relaxed by a learned potential and then loosely by DFT, which in a few left the potential's cell as it was.", "In our tests the cohesive energies of 22 transition metals missed by 0.4 eV per atom on average, and a compound carries its elements' errors in proportion.", "A label such as Sr1 counts that element's sites, in the structure's order.", "Our list of phases has no other structure of this formula, so none was compared.", "A non-collinear magnetic order, of which none was calculated, may be lower.", "r²SCAN can give a metal moments that are too large, or that the real one lacks, and can choose the wrong order."], "caution": "Some of these results are doubtful; see the notes after them.", "structure": {"cell": {"a": 4.124, "c": 15.597}, "sites": [["Sr", "1a", 0, 0, 0], ["Sr", "2c", 0, 0, 0.2721], ["Mn", "2d", "1/3", "2/3", 0.4475], ["Cu", "2d", "1/3", "2/3", 0.8634], ["P", "2d", "1/3", "2/3", 0.136], ["P", "2d", "1/3", "2/3", 0.6013]], "relaxed_in": "r²SCAN", "before_relaxation": {"source": "a calculated one from the Alexandria database", "space_group": "P-3m1", "cell": {"a": 4.007, "c": 15.782}, "sites": [["Sr", "1a", 0, 0, 0], ["Sr", "2c", 0, 0, 0.2793], ["Mn", "2d", "1/3", "2/3", 0.4484], ["Cu", "2d", "1/3", "2/3", 0.8596], ["P", "2d", "1/3", "2/3", 0.1383], ["P", "2d", "1/3", "2/3", 0.5926]]}}, "values": {"formation_energy_eV_per_atom": -0.968, "energy_above_hull_meV_per_atom": 8, "cohesive_energy_eV_per_atom": 3.98, "band_gap_eV": 0.0, "states_at_fermi_level_per_eV_per_atom": 0.05, "unenhanced_sommerfeld_coefficient_mJ_per_K2_per_mol_of_atoms": 0.12, "density_g_per_cm3": 4.51, "volume_Å3_per_atom": 20.88, "magnetic_order": "antiferromagnetic", "kind_of_order_is_decided_in_this_method": true, "net_moment_μB_per_formula_unit": 0.0, "dimensions_of_bonding": 3, "is_polar": false, "nearest_neighbours_Å": {"Cu–P": 2.38, "Mn–P": 2.4, "Sr–P": 3.09}, "neighbours": {"Sr1": "6 P at 3.19 Å and 6 Cu at 3.19 Å [SrP₆ octahedron, angles 81 to 99°]", "Sr2": "6 P (3 at 3.09 and 3 at 3.19 Å) and 3 Cu at 3.18 Å [SrP₆ octahedron, angles 81 to 98°]", "Mn": "4 P (1 at 2.40 and 3 at 2.50 Å) and 3 Mn at 2.89 Å [MnP₄ tetrahedron]", "Cu": "3 P at 2.38 Å [CuP₃ trigonal plane]", "P1": "3 Cu at 2.38 Å and 6 Sr at 3.19 Å", "P2": "4 Mn (1 at 2.40 and 3 at 2.50 Å) and 3 Sr at 3.09 Å"}, "shortest_distances_of_other_pairs_Å": {"Sr–Mn": 3.63}, "lowest_mixture_of_other_formulas": [{"formula": "SrCuP", "space_group": "P6_3/mmc", "share_of_atoms": 0.545, "formation_energy_eV_per_atom": -0.958, "structure_is_from": "the Materials Project"}, {"formula": "SrMn2P2", "space_group": "I4/mmm", "share_of_atoms": 0.455, "formation_energy_eV_per_atom": -0.997, "structure_is_by_analogy": true}], "energy_above_that_mixture_meV_per_atom": 8}, "notes_on_the_results": {"notes": ["The states at the Fermi level are averaged over about 0.1 eV. Its bands overlap so little that this average may be what gives it most of them, so they and the Sommerfeld coefficient are only rough.", "Through its 6 P, Sr1 shares faces with 2 Sr, edges with 6 Sr and 6 Cu, and corners with 12 Sr (Sr–P–Sr 136°) and 6 Cu. Through its 6 P, Sr2 shares a face with 1 Sr, edges with 6 Sr, 3 Mn and 3 Cu, and corners with 6 Sr (Sr–P–Sr 136°), 6 Mn and 3 Cu. Through its 4 P, Mn shares edges with 3 Sr and 3 Mn, and corners with 6 Sr and 6 Mn (Mn–P–Mn 111°). Through its 3 P, Cu shares edges with 6 Sr, and corners with 6 Sr and 6 Cu (Cu–P–Cu 120°).", "The formation energy is relative to fcc Sr (ferromagnetic in r²SCAN, unlike the real metal; the moments lower that metal by about 8 meV per Sr atom), antiferromagnetic δ-Mn (lower in r²SCAN than its usual form), fcc Cu and black P (measured enthalpies usually start from red P or else from white P, which lies higher).", "It has no gap, as the valence and conduction bands overlap, by at least 0.03 eV.", "Its bands, in r²SCAN, touch or overlap only slightly, and that functional can close a real gap."]}, "run_times": {"relaxation_and_ground_state": ["The learned potential PET-OMat, first guess at the structure, which DFT may not use (11 atoms): 8 s on 4 vCPUs (Intel Xeon).", "r²SCAN single point, 3 runs (11 atoms, spin-polarised): from 14 s (72 k-points) to 31 s (225 k-points, light settings) on 4 vCPUs (Intel Xeon), summing to 68 s.", "r²SCAN single point, 14 runs (spin-polarised): from 7 s (11 atoms, 300 k-points, light settings) to 2.3 min (44 atoms, 144 k-points) on 16 vCPUs (AMD EPYC), summing to 8.8 min.", "r²SCAN relaxation, 6 runs (spin-polarised): from 20 s (11 atoms, 225 k-points, 6 steps) to 77 s (44 atoms, 60 k-points, 6 steps) on 16 vCPUs, summing to 4.9 min.", "r²SCAN single point with band energies, 4 runs (11 atoms, 576 k-points, spin-polarised): from 19 s (bands at 15 k-points) to 57 s (bands at 448 k-points) on 16 vCPUs (AMD EPYC), summing to 2.1 min.", "Together these used 4.3 vCPU-hours."]}}